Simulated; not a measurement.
{"formula": "GeNb4Se8", "space_group": "P6_3/mmc", "property": "optical response and colour of a metal", "method": {"name": "r²SCAN", "program": "dft", "known_error": "In our tests on 21 metals, its reflectance near 633 nm missed the measured one by 4 percentage points in the median, but by 19 to 28 in copper, TiN and AuAl₂, and in an earlier test by 38 in VN."}, "notes": ["The spectrum is that of independent particles, without local fields or spin–orbit coupling. The free electrons' damping isn't calculated, but taken as 0.1 eV. The transitions between bands are smeared by 0.1 eV, and their lifetimes, which would smooth peaks and dips, are left out.", "A reflectance is a flat surface's at normal incidence, and the colour is that of its mirror reflection in daylight. They and ε are means over polarisations. The film is free-standing and has that mean ε, and the sunlight is AM1.5G. The sphere is far smaller than the wavelength, and a value for a range is a mean over photon energy.", "The lowest plasmon is taken as the first energy at which ε₁ rises through zero with an ε₂ under 2, or under 5 if that zero is sharp. The strongest peak of energy loss can lie far higher."], "caution": "The crystal's structure or ground state is in some doubt; see the notes after the results.", "values": {"unscreened_plasma_energy_of_free_electrons_eV": 1.34, "least_unscreened_plasma_energy_over_polarisations_eV": 0.8, "polarisation_of_plasmon_and_onset": "across c", "lowest_plasmon_eV": 0.9, "interband_onset_eV": null, "width_of_clear_window_above_plasmon_eV": 0.0, "reflectance_percent": {"450 nm": 41, "550 nm": 37, "633 nm": 37, "650 nm": 37}, "permittivity_at_633_nm": {"ε1": 14, "ε2": 7.1}, "interband_ε2": {"0.5 eV": 17, "0.75 eV": 5.1, "1 eV": 1.1, "1.25 eV": 1.3, "1.5 eV": 1.4, "2 eV": 6.9, "3 eV": 12, "5 eV": 11}, "colour_CIELAB": {"L*": 68, "a*": 0, "b*": -5, "C*": 5}, "sunlight_absorbed_by_an_opaque_piece_percent": 64, "daylight_through_a_10_nm_film_percent": 41, "width_of_hyperbolic_range_eV": 0.2, "absorption_of_a_small_sphere_in_water_um2_per_um3": {"400 to 700 nm": 6.8, "700 to 1350 nm": 1.3}, "mean_interband_ε2_from_800_to_2500_nm": 4.1}, "structure": {"cell": {"a": 6.989, "c": 14.051}, "sites": [["Ge", "2a", 0, 0, 0], ["Nb", "2b", 0, 0, 0.25], ["Nb", "6h", 0.4907, 0.9814, 0.25], ["Se", "4f", "1/3", "2/3", 0.1269], ["Se", "12k", 0.1686, 0.3372, 0.6335]], "relaxed_in": "r²SCAN", "starting_structure": "a guess, made by putting other elements into another crystal's structure, and relaxing or resizing it with learned potentials"}, "ground_state": {"method": "r²SCAN", "program": "dft", "energy_above_hull_meV_per_atom": 15, "magnetic_order": "none"}, "notes_on_the_results": {"notes": ["The free electrons' plasma energy is 1.34 eV (1.5 across c and 0.8 along c). The plasmon is given for light polarised across c, where the crystal conducts best. With the transitions between bands, the lowest plasmon lies at 0.90 eV, where that polarisation's ε₁ rises through zero and ε₂, with the free electrons' part, is 1.4. By axis, the lowest plasmons are: 0.90 eV across c and none under 8 eV (a zero at 0.30 eV is too damped) along c.", "Up to 8 eV, the mean ε₂ of the transitions between bands has local peaks of 13 at 2.8 eV and 15 at 4.1 eV. For light polarised across c, the ε₂ of the transitions between bands is already over 1 at 0.3 eV, the lowest energy that is looked at, so no onset is given. But it falls under 1 higher up. Counting only energies below 5 eV, it stays there longest from 0.91 eV, and that stretch ends at 1.55 eV. It is over 1 at the plasmon, so no clear window, in which it would stay under 1, opens there.", "At 633 nm, depending on the polarisation, it reflects 39% across c and 34% along c, a contrast of 5 points.", "Between 0.5 and 5 eV, a small sphere of it in water absorbs with its most prominent peak at 0.84 eV, where its cross-section for each volume is 25 μm² per μm³ and ε is −2.9 + 2.3i for the polarisation that absorbs most. By 5 eV that cross-section has risen further, to 43. The sphere's plasmon needs ε₁ near −3.5 and a small ε₂.", "From 0.65 eV to 0.85 eV the crystal is hyperbolic: ε₁ is negative for one polarisation and positive for another, and in both larger in size than ε₂. The loss matters least at 0.80 eV, where ε is −5.1 + 3.4i across c and 8.5 + 4.7i along c. Its lower end is set by the negative ε₁, and just beyond it ε is −14 + 14i across c. Its upper end is set by the negative ε₁, and just beyond it ε is −1.9 + 1.9i across c.", "The remaining notes are on the crystal's structure and ground state.", "Learned potentials relaxed some other structures of this formula and put them higher, and DFT didn't calculate them, so one may still be lower."]}, "run_times": {"this_property": ["r²SCAN single point with independent-particle optics (26 atoms, 147 k-points, 401 bands, k·p interpolation between the k-points): 98 s on 16 vCPUs (Intel Xeon)."]}}